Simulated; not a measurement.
{"formula": "AgMgSe2", "space_group": "P4/mmm", "property": "plasma frequency and Fermi velocity", "method": {"name": "r²SCAN", "program": "The DFT code and BoltzTraP2 26.3.1", "known_error": "In our tests on 28 metals, its plasma frequencies missed the measured ones by 13% in the median and were mostly too high, most of all in the magnets Fe and FeSn, at 1.7 and 2.6 times the measured."}, "notes": ["BoltzTraP2 interpolated the bands from 245 irreducible k-points. The sums over the Fermi surface are at 300 K, without spin–orbit coupling. The plasma frequency is Drude's, unscreened. All electrons are taken to have one mean free path λ, which isn't calculated. Correlations that make electrons heavier are left out."], "values": {"plasma_frequency_eV": 4.82, "rms_fermi_velocity_1e5_m_per_s": 7.86, "resistivity_times_mean_free_path_1e-16_ohm_m2": 17.0, "lowest_plasma_frequency_eV": 4.77, "highest_plasma_frequency_eV": 4.84, "resistivity_times_mean_free_path_along_best_axis_1e-16_ohm_m2": 16.9, "resistivity_times_mean_free_path_along_worst_axis_1e-16_ohm_m2": 17.2}, "structure": {"cell": {"a": 3.878, "c": 5.463}, "sites": [["Ag", "1a", 0, 0, 0], ["Mg", "1d", 0.5, 0.5, 0.5], ["Se", "1b", 0, 0, 0.5], ["Se", "1c", 0.5, 0.5, 0]], "relaxed_in": "r²SCAN", "starting_structure": "a calculated one from the Alexandria database"}, "ground_state": {"method": "r²SCAN", "program": "dft", "energy_above_hull_meV_per_atom": 31, "magnetic_order": "none"}, "notes_on_the_results": {"notes": ["The plasma frequency is 4.84 eV in the ab plane and 4.77 along c, with a root mean square of 4.82. On their own k-mesh, these sums have 0.30 states per eV and atom at the Fermi level.", "The resistivity times λ is 16.9 × 10⁻¹⁶ Ω m² in the ab plane and 17.2 along c, with a harmonic mean of 17.0."]}, "run_times": {"this_property": ["r²SCAN single point with band energies, 3 runs (4 atoms, 490 k-points): from 10 s (bands at 100 k-points) to 13 s (bands at 320 k-points) on 4 vCPUs, summing to 35 s.", "BoltzTraP2, band interpolation and Boltzmann transport, 2 runs (4 atoms, 2 bands): 6 s (100 irreducible k-points) and 6 s (245 irreducible k-points) on 4 vCPUs (AMD EPYC).", "Together these used 3.1 vCPU-minutes."]}}